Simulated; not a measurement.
{"material": "amorphous Al₆₈Y₂₅Si₇ oxide", "family": "silicate glasses and oxynitrides", "design": {"base": "Al", "second": "Si", "second_percent": 7, "third": "Y", "third_percent": 25, "fourth": null, "fourth_percent": 0, "nitrogen": 0}, "nominal_atomic_percent": {"Al": 26.82, "O": 60.55, "Si": 2.76, "Y": 9.86}, "method": "One cell of this glass, which learned potentials quenched from the melt and DFT then relaxed. One cell's values scatter about the glass's. Springs kept the hot anions from pairing. So fast a quench leaves more disorder than a real glass has, and the composition may really crystallise or unmix. VASP then calculated the cells in r²SCAN+rVV10 at one k-point, without spin. A cell counts as relaxed if no force is over 0.15 eV/Å. A learned potential proposes how the ions follow a strain or a field, and directions in which it slides are pinned. That can leave one cell's modulus a fifth too high. The moduli are Voigt's averages, an upper bound. Neighbours are counted within 1.32 times the cation's usual distance to its three nearest anions, and their means are over the cations. The mean bond length averages each kind of bond's median. The formation energy is from the elements' crystals and molecules, whose runs had their own cutoff and k-meshes, with no correction. The electrons' responses are plain r²SCAN's. The spectrum is of independent electrons on a finer mesh, with the empty bands raised by HSE06's shift. Tauc's line is fitted where α is 30,000 to 200,000 per cm, and no gap is given where it ends well below the cells' lowest transitions. The index is at 633 nm, from ε∞ in a finite field, with that spectrum's dispersion.", "check_against_measurements": {"summary": "Against measurements on dense films and bulk glasses of oxides and oxynitrides, this method's mean error, and its root-mean-square error in a change, were: density 1% low and 5% (45 cases); Young's modulus 18% low and 21% (29 cases); index 1% high and 3% (34 cases); dielectric constant κ 3% low and 37% (76 cases); Tauc gap 13% low and 23% (31 cases, and 1 with no value). Over amorphous materials of all sorts, they were 1% high and 2% for 50 bond lengths, and 1% high and 13% for 53 coordination numbers. No formation energy or thermal conductivity was compared.", "properties": {"density": {"bar": "met", "least_change_taken_as_resolved": "12%"}, "Young's modulus": {"bar": "missed, with an error in a change of 21% (23% among films), against a bar of 11% and 64% for predicting no change", "least_change_taken_as_resolved": "26%"}, "refractive index": {"bar": "missed, with an error in a change of 4.1% among films, against a bar of 3.5% and 19% for predicting no change", "least_change_taken_as_resolved": "7%"}, "dielectric constant κ": {"bar": "missed, with an error in a change of 37% (45% among films), against a bar of 15% and 90% for predicting no change", "least_change_taken_as_resolved": "45%"}, "Tauc gap": {"bar": "missed, with an error in a change of 23%, against a bar of 9% and 39% for predicting no change", "least_change_taken_as_resolved": "26%"}, "mean bond length": {"bar": "missed, with an error in a change of 2.7% among films, against a bar of 2% and 22% for predicting no change", "least_change_taken_as_resolved": "4%"}, "mean coordination number": {"bar": "missed, with an error in a change of 13% (15% among films), against a bar of 10% and 69% for predicting no change", "least_change_taken_as_resolved": "17%"}}}, "atoms_in_the_cell": {"Al": 27, "O": 60, "Si": 3, "Y": 9}, "density_g_per_cm3": 3.447, "youngs_modulus_gpa": 107.178, "mean_coordination": 4.769, "mean_bond_length_angstrom": 1.936, "formation_energy_ev_per_atom": -3.355, "static_dielectric_constant": 10.176, "refractive_index": 1.701, "tauc_gap_ev": 6.161, "bulk_modulus_gpa": 98.688, "shear_modulus_gpa": 40.629, "electronic_dielectric_constant": 2.845, "hse06_gap_between_levels_at_gamma_ev": 5.31, "failures": [], "structure_from_the_learned_potential": {"cubic_cell_side_angstrom": 10.741, "positions_angstrom": {"Al": [[1.679, 0.684, 3.302], [10.304, 2.327, 3.701], [0.673, 8.883, 1.937], [10.407, 5.201, 3.586], [10.186, 8.589, 7.597], [2.713, 2.764, 6.928], [3.688, 2.221, 9.746], [6.009, 7.763, 3.187], [5.505, 9.588, 7.077], [4.624, 4.942, 2.483], [8.374, 9.06, 3.308], [4.379, 8.95, 10.023], [5.757, 7.027, 8.134], [5.842, 3.573, 0.224], [4.358, 2.288, 4.152], [1.979, 0.132, 0.177], [3.219, 7.339, 1.416], [6.531, 8.043, 0.463], [1.265, 8.199, 9.798], [7.515, 5.356, 9.9], [3.58, 9.14, 4.752], [8.306, 0.064, 8.011], [8.585, 2.73, 9.297], [0.047, 0.716, 6.268], [7.896, 7.374, 5.911], [0.534, 4.705, 5.98], [6.729, 0.708, 10.57]], "O": [[6.792, 1.037, 1.602], [9.438, 5.46, 9.766], [6.441, 8.049, 6.833], [5.586, 1.962, 10.047], [4.041, 2.22, 5.869], [7.444, 7.944, 4.33], [2.916, 7.652, 10.381], [7.206, 5.907, 8.14], [0.524, 6.059, 4.838], [4.972, 9.075, 3.726], [10.265, 3.028, 9.476], [0.121, 0.883, 4.5], [0.185, 8.093, 0.452], [4.947, 7.882, 1.514], [7.225, 8.634, 2.024], [6.159, 1.989, 3.946], [0.992, 2.296, 2.673], [2.097, 9.962, 4.278], [10.339, 3.774, 4.701], [3.359, 5.613, 1.489], [0.676, 7.594, 8.323], [5.919, 4.218, 6.211], [0.41, 5.072, 2.032], [9.281, 1.045, 6.994], [7.626, 6.681, 0.331], [3.567, 3.449, 8.366], [8.591, 2.472, 3.155], [4.339, 6.186, 7.626], [10.631, 4.766, 7.544], [3.948, 3.505, 0.286], [3.511, 1.127, 3.102], [2.208, 4.26, 6.127], [2.031, 7.96, 2.495], [0.513, 9.753, 6.646], [7.673, 3.63, 10.519], [10.074, 8.629, 3.072], [8.809, 5.627, 3.009], [5.475, 6.103, 3.622], [4.247, 10.117, 6.015], [8.002, 10.708, 3.685], [3.855, 1.05, 8.407], [6.062, 9.816, 10.675], [1.155, 10.555, 1.727], [2.177, 1.795, 10.591], [5.565, 7.581, 9.769], [1.506, 9.927, 9.536], [8.869, 9.257, 8.464], [1.477, 1.537, 6.906], [6.059, 4.114, 1.92], [4.316, 9.118, 8.303], [2.971, 7.587, 5.299], [7.724, 3.373, 7.795], [7.989, 5.547, 5.783], [8.1, 1.04, 9.537], [1.334, 4.883, 9.938], [6.609, 0.151, 7.432], [5.717, 4.991, 9.93], [3.58, 10.129, 0.414], [9.52, 7.901, 6.117], [3.946, 3.95, 3.745]], "Si": [[10.68, 4.56, 9.132], [7.257, 4.714, 6.992], [7.415, 1.333, 3.108]], "Y": [[5.57, 2.136, 7.443], [2.554, 10.345, 7.556], [0.777, 8.203, 4.921], [7.254, 4.43, 3.787], [9.681, 6.368, 1.001], [3.892, 5.591, 5.581], [4.927, 10.416, 2.055], [3.598, 5.386, 9.557], [1.845, 3.656, 1.142]]}}, "structure_relaxed_by_dft": {"cubic_cell_side_angstrom": 10.742, "positions_angstrom": {"Al": [[1.671, 0.684, 3.301], [10.298, 2.325, 3.696], [0.672, 8.88, 1.938], [10.405, 5.206, 3.583], [10.196, 8.598, 7.595], [2.714, 2.763, 6.941], [3.688, 2.22, 9.75], [6.003, 7.769, 3.185], [5.51, 9.594, 7.078], [4.621, 4.94, 2.484], [8.372, 9.05, 3.311], [4.382, 8.954, 10.03], [5.757, 7.032, 8.139], [5.845, 3.562, 0.228], [4.355, 2.287, 4.16], [1.978, 0.137, 0.176], [3.218, 7.34, 1.418], [6.527, 8.036, 0.467], [1.27, 8.198, 9.799], [7.516, 5.342, 9.896], [3.58, 9.152, 4.75], [8.309, 0.068, 8.017], [8.594, 2.723, 9.307], [0.051, 0.719, 6.27], [7.898, 7.384, 5.912], [0.529, 4.697, 5.974], [6.731, 0.701, 10.572]], "O": [[6.802, 1.036, 1.596], [9.434, 5.458, 9.768], [6.446, 8.056, 6.842], [5.584, 1.952, 10.051], [4.044, 2.227, 5.878], [7.428, 7.951, 4.338], [2.918, 7.664, 10.389], [7.208, 5.912, 8.142], [0.531, 6.055, 4.835], [4.964, 9.085, 3.718], [10.276, 3.029, 9.474], [0.126, 0.888, 4.502], [0.194, 8.086, 0.451], [4.942, 7.884, 1.513], [7.227, 8.623, 2.024], [6.141, 1.975, 3.938], [0.978, 2.293, 2.659], [2.095, 9.966, 4.278], [10.342, 3.774, 4.695], [3.36, 5.613, 1.486], [0.69, 7.605, 8.312], [5.947, 4.203, 6.193], [0.4, 5.079, 2.024], [9.285, 1.044, 6.997], [7.617, 6.672, 0.319], [3.568, 3.454, 8.375], [8.581, 2.48, 3.169], [4.352, 6.173, 7.619], [10.624, 4.775, 7.539], [3.955, 3.497, 0.297], [3.499, 1.134, 3.107], [2.205, 4.256, 6.133], [2.033, 7.96, 2.499], [0.515, 9.759, 6.646], [7.679, 3.621, 10.529], [10.075, 8.624, 3.071], [8.802, 5.632, 3.015], [5.468, 6.109, 3.619], [4.252, 10.124, 6.015], [7.998, 10.703, 3.682], [3.85, 1.056, 8.4], [6.066, 9.811, 10.671], [1.16, 10.55, 1.726], [2.173, 1.8, 10.589], [5.553, 7.57, 9.776], [1.511, 9.926, 9.537], [8.888, 9.267, 8.475], [1.478, 1.537, 6.907], [6.057, 4.11, 1.923], [4.325, 9.119, 8.305], [2.975, 7.598, 5.307], [7.736, 3.378, 7.811], [7.999, 5.561, 5.784], [8.106, 1.034, 9.546], [1.34, 4.9, 9.932], [6.612, 0.155, 7.444], [5.725, 4.968, 9.916], [3.586, 10.145, 0.408], [9.522, 7.916, 6.116], [3.946, 3.949, 3.747]], "Si": [[10.685, 4.567, 9.13], [7.274, 4.719, 6.994], [7.411, 1.331, 3.11]], "Y": [[5.576, 2.145, 7.447], [2.559, 10.338, 7.552], [0.783, 8.2, 4.918], [7.244, 4.434, 3.796], [9.666, 6.381, 1.005], [3.877, 5.594, 5.58], [4.922, 10.438, 2.058], [3.609, 5.39, 9.561], [1.836, 3.661, 1.139]]}}, "run_times": ["melt and quench on the learned potential PET-MAD-S 1.6 (with VASP's single points, to correct its pressure), 6 runs (96 to 99 atoms): 5,171 to 6,108 s each on 4 vCPUs (AMD EPYC).", "r²SCAN+rVV10 relaxation in VASP, 6 runs (96 to 99 atoms): 289 to 418 s each on 16 vCPUs (AMD EPYC, Intel Xeon).", "r²SCAN response to a field in VASP, 4 runs (96 to 99 atoms): 794 to 1,139 s each on 16 vCPUs (AMD EPYC, Intel Xeon).", "r²SCAN+rVV10 force constants in VASP, 4 runs (96 to 99 atoms): 323 to 560 s each on 16 vCPUs (AMD EPYC, Intel Xeon).", "r²SCAN+rVV10 elastic constants in VASP, 6 runs (96 to 99 atoms): 677 to 1,140 s each on 16 vCPUs (AMD EPYC, Intel Xeon).", "HSE06 levels in VASP, 4 runs (96 to 99 atoms): 111 to 162 s each on 16 vCPUs (AMD EPYC, Intel Xeon).", "r²SCAN optical spectrum in VASP, 4 runs (96 to 99 atoms): 536 to 755 s each on 16 vCPUs (AMD EPYC, Intel Xeon)."]}